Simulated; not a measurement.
{"formula": "MnSb2F12", "space_group": "P-1", "property": "magnetic ground state among collinear orders", "method": {"name": "r²SCAN+U+rVV10 (U = 1.7 eV on Mn)", "program": "dft", "known_error": "On oxides and halides with a U in our tests, it told rightly whether a magnet has a net moment or is an antiferromagnet in 158 of 184, missed measured ordered moments by 0.3 μB on average, and gave an order to 10 of 11 that really have none. Its competing phases and elements may have used any of our builds. Put on one zero, their energies agreed within 0.13 meV per atom in nine of ten, but about one magnetic run in fifty ended in another state."}, "notes": ["The moments are spins alone, and a site's is that within a sphere whose radius is about 0.4 of its atom's shortest bond.", "The values with spin–orbit coupling rest on a further run, with no atom moved and the spins started along c. All the others leave it out.", "A crystal with this formula and space group has been made, but this one began from another, predicted structure, and needn't have the same arrangement of atoms.", "In our tests on five chlorides and bromides, the gap in r²SCAN with a U was up to 1.5 eV too narrow. We have tested no fluoride, whose gap may be several eV too narrow.", "The nearest spins form triangles, whose three spins can't all be opposed. So a non-collinear order, which this search leaves out, may be lower."], "caution": "Some of these results are doubtful; see the notes after them.", "values": {"magnetic_order": "antiferromagnetic", "kind_of_order_is_decided_in_this_method": true, "net_moment_μB_per_formula_unit": 0.0, "site_moments_μB": {"Mn": [4.28, -4.28]}, "with_spin_orbit": {"sizes_of_spin_moments_μB": {"Mn": 4.28}}, "without_it_on_the_same_k_points": {"sizes_of_spin_moments_μB": {"Mn": 4.28}}, "list_of_orders": [{"order": "the ground state's order (spins opposed in 2/3 of the Mn–Mn pairs at 5.01 Å and none at 9.33 Å)", "energy_meV_per_magnetic_atom": -1.0}, {"order": "spins opposed in 2/3 of the Mn–Mn pairs at 5.01 Å and all at 9.33 Å", "energy_meV_per_magnetic_atom": -1.0}, {"order": "spins opposed in none of the Mn–Mn pairs at 5.01 Å and all at 9.33 Å", "energy_meV_per_magnetic_atom": 0.0}, {"order": "parallel spins", "energy_meV_per_magnetic_atom": 0}]}, "structure": {"cell": {"a": 5.007, "b": 5.01, "c": 9.334, "alpha": 79.96, "beta": 84.71, "gamma": 60.21}, "sites": [["Mn", "1a", 0, 0, 0], ["Sb", "2i", 0.3294, 0.2485, 0.2698], ["F", "2i", -0.0053, 0.7796, 0.6302], ["F", "2i", 0.0395, 0.5945, 0.1323], ["F", "2i", 0.3205, -0.0011, 0.1328], ["F", "2i", 0.3348, 0.535, 0.369], ["F", "2i", 0.3643, 0.7205, 0.8674], ["F", "2i", 0.3528, 0.1071, 0.6304]], "relaxed_in": "r²SCAN+U+rVV10 (U = 1.7 eV on Mn)", "starting_structure": "a calculated one from the Alexandria database"}, "ground_state": {"method": "r²SCAN+U+rVV10", "program": "dft", "energy_above_hull_meV_per_atom": 0}, "notes_on_the_results": {"notes": ["By their coarse meshes of k-points, the list's energies can be several meV off.", "Spins are opposed in 2/3 of the Mn–Mn pairs at 5.01 Å. The spins form alternating (100) layers, 4.3 Å apart.", "This is the lowest state found from 12 collinear starts. The list's distances and energies, per Mn, are from rougher runs with fewer k-points, on the structure relaxed from parallel spins. With the full k-points, and relaxed only where that promised a gain, this state lies 1.0 meV per Mn below parallel spins. Relaxing this order promised next to no gain, so its structure is the one to which the parallel start relaxed."]}}